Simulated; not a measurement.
{"material": "amorphous SiO₂/largely crystalline HfO₂ with an oxide layer of 50% Ce and 50% Sc", "family": "dipole layers between amorphous silica and largely crystalline hafnia", "design": {"dopant": "Sc", "codopant": "Ce", "share": 50}, "added_cations_1e14_per_cm2": {"Ce": 3.63, "Sc": 3.63}, "method": "Learned potentials made this structure. NEP89 quenched the two films, and PET-MAD relaxed them, and then, with every mass set to 25 u, melted the middle of the stack at 5000 K, held it at 3200 K for 4.5 ps, cooled it to 1400 K in 9 ps and then to 100 K, and relaxed it. r²SCAN at 500 eV (PAW, Γ point, dipole correction) then relaxed it for up to 12 steps, towards 0.12 eV/Å. Atoms tagged 0 stayed where the potentials put them, and those tagged 2 moved as one body. The undoped stacks' and crystalline oxides' values were calculated beforehand in the DFT code, with the same PAW files. A threshold shift is the vacuum step of a blank, which is the same stack with a layer of HfO₂, less this stack's.", "check_against_measurements": "This method missed its check: for six elements, differences between mean shifts were 0.32 V off, where 0.25 was allowed and predicting no change gives 0.44. That supports a large change's direction, and not its size. The other quantities are unchecked. No measured shift was compared for Ce. Measured with Sc alone, in other stacks: −0.05 V for a whole film of its oxide, with fixed charge taken out (Adachi et al., ECS Transactions 11(4), 157, 2007).", "limits": "There is no silicon channel, gate metal or fixed charge, and the layer was put at the interface by hand. The potentials have no explicit long-range electrostatics. PET-MAD's energies favour large dipoles more than r²SCAN's do, so it probably exaggerates differences between layers. The slab's free faces can set its gap. The melt's height is fixed by an assumed volume for each oxide, which the added thickness mostly repeats.", "note": "This is one small glass. Its step scatters from glass to glass by 0.6 to 1.2 V, depending on the layer, so only the mean of many is a prediction. A state's shares are as the DFT code divides it among the atoms, and another division would give other shares.", "zero_of_the_shifts": "The blank only adds HfO₂ to HfO₂, which should shift nothing, yet its vacuum step lies 0.26 ± 0.05 V from that of the stack with no layer, for an unknown cause. So the zero of these shifts is unsure by about that much, and those from the blank were mostly more negative than the measured ones.", "threshold_shift_of_all_cells_V": {"mean": -0.417, "standard_error": 0.062, "cells": 126, "mean_from_the_stack_with_no_layer": -0.152}, "r2SCAN": {"vacuum_step_hafnia_less_silica_eV": -0.663, "slab_gap_eV": 0.827, "highest_filled_state_shares": {"O": 0.95, "Si": 0.0, "Hf": 0.05, "Sc": 0.0, "Ce": 0.0}, "lowest_empty_state_shares": {"O": 0.04, "Si": 0.0, "Hf": 0.0, "Sc": 0.0, "Ce": 0.96}, "threshold_shift_V": -0.702, "largest_force_left_eV_per_angstrom": 0.482, "dopants": {"Ce": {"effective_coordination_number": 2.86, "oxygen_bond_angstrom": 2.045, "share_of_its_oxygens_on_Si": 0.75, "share_of_its_oxygens_on_Hf": 0.08}, "Sc": {"effective_coordination_number": 4.5, "oxygen_bond_angstrom": 2.062, "share_of_its_oxygens_on_Si": 0.63, "share_of_its_oxygens_on_Hf": 0.42}}, "Si_O_Si_bridges": 36, "oxygens_on_one_Si": 24, "O_O_bonds": 0}, "structure_from_the_learned_potentials": {"cell_angstrom": [10.5, 10.5, 29.0], "elements": "O O O O O Si Si O Si Si Si Si O O O O O O Si O O O Si O Si Si O Si Si O O O O O O Si O O O O Si O O O O Si Si Si O O O Si Si Si O O O O O O O Si O O O Si O O Si Si O O Hf O O O Hf Hf O O O O Hf O O Hf O O Hf O Hf O O O Hf O O O O O Hf Hf O O O O O O O Hf O O O O O O O Hf Hf Hf Hf O O O O O Hf O O Hf Hf O O Hf Hf O O Hf Hf O Hf Hf O O O O Sc O O O O O O O Sc O O O Ce O Ce Sc Ce O Sc Ce", "tags": "0001110111010010110000111011001110100011000101001010110000100111100011111221121121211121112222111222211222222112111211222111222222121121121112211111111111111111111111", "positions_angstrom": [[0.65, 7.372, 8.78], [7.923, 1.244, 9.008], [8.606, 9.774, 5.995], [3.508, 3.352, 10.898], [4.808, 1.639, 12.29], [7.428, 7.112, 10.162], [7.054, 9.508, 6.438], [6.099, 7.973, 10.462], [7.872, 2.854, 9.349], [5.19, 9.34, 14.249], [3.577, 5.791, 7.37], [10.36, 7.983, 18.139], [9.646, 9.429, 8.303], [1.666, 3.479, 5.443], [8.898, 7.857, 10.298], [0.365, 2.667, 7.542], [0.883, 2.921, 10.74], [10.024, 3.742, 12.832], [6.63, 6.561, 7.173], [2.725, 1.775, 7.065], [2.504, 6.864, 6.771], [7.392, 6.573, 8.618], [3.233, 2.129, 11.982], [2.414, 0.809, 11.477], [8.669, 0.687, 13.186], [6.426, 0.661, 8.746], [5.674, 0.365, 10.17], [10.023, 2.716, 11.584], [10.016, 9.482, 6.735], [9.395, 3.806, 5.671], [8.888, 3.194, 10.536], [8.347, 1.87, 14.234], [5.241, 9.628, 12.586], [0.58, 0.2, 6.552], [7.326, 5.833, 11.157], [1.262, 1.297, 7.555], [8.175, 3.65, 7.984], [7.003, 2.709, 5.744], [6.4, 3.218, 9.907], [6.491, 9.958, 15.02], [0.353, 3.848, 6.395], [1.536, 0.612, 8.983], [5.041, 6.431, 7.462], [2.714, 2.867, 13.322], [3.737, 4.37, 6.625], [8.324, 2.926, 15.439], [5.783, 1.675, 6.054], [3.136, 2.977, 6.06], [4.996, 5.397, 15.658], [4.432, 2.27, 5.326], [3.15, 9.238, 10.057], [7.929, 3.869, 6.397], [2.598, 6.632, 12.771], [1.937, 10.26, 10.3], [6.676, 9.743, 8.011], [6.801, 7.912, 6.268], [5.627, 1.62, 7.688], [6.175, 0.134, 5.612], [2.676, 8.203, 12.995], [0.434, 5.36, 7.012], [0.163, 8.031, 6.318], [10.172, 8.504, 9.533], [0.582, 9.352, 10.577], [9.021, 9.84, 13.998], [3.088, 5.839, 14.178], [0.928, 6.899, 7.224], [2.892, 5.455, 8.802], [7.207, 5.324, 6.286], [5.815, 0.488, 11.776], [4.163, 6.68, 15.177], [3.706, 6.266, 11.578], [1.272, 5.83, 12.327], [0.042, 2.675, 18.059], [1.622, 0.21, 21.661], [10.366, 8.315, 23.671], [6.888, 4.134, 19.98], [6.824, 8.013, 18.35], [3.369, 1.626, 22.144], [5.1, 7.71, 14.31], [10.365, 9.298, 19.165], [6.871, 0.256, 23.615], [3.301, 6.644, 19.88], [10.367, 6.875, 22.147], [1.066, 0.48, 15.136], [0.108, 6.725, 14.774], [8.622, 5.462, 19.567], [5.118, 7.989, 21.857], [1.682, 1.526, 18.011], [1.705, 0.043, 19.415], [8.671, 1.794, 18.242], [5.119, 9.462, 23.246], [8.63, 5.461, 21.661], [3.368, 0.257, 23.617], [8.615, 7.987, 21.859], [3.376, 2.799, 18.213], [3.389, 9.348, 19.847], [5.151, 3.916, 18.054], [6.865, 8.315, 23.674], [5.118, 2.741, 21.854], [6.87, 5.506, 23.616], [5.119, 4.212, 23.244], [1.534, 5.376, 19.474], [5.224, 1.363, 18.046], [10.371, 5.506, 23.621], [3.369, 5.507, 23.619], [3.369, 8.317, 23.671], [8.63, 0.209, 21.661], [1.621, 5.459, 21.662], [10.371, 0.255, 23.619], [8.357, 9.069, 15.762], [7.885, 4.649, 17.767], [8.619, 2.738, 21.859], [5.129, 9.188, 17.949], [3.944, 2.492, 16.075], [2.168, 9.498, 17.645], [1.618, 7.988, 21.86], [5.225, 6.682, 18.091], [3.422, 7.99, 18.264], [3.367, 6.877, 22.146], [6.866, 6.876, 22.147], [1.619, 9.462, 23.246], [7.939, 9.775, 17.564], [5.492, 4.083, 13.318], [10.231, 4.129, 19.391], [5.123, 0.214, 21.66], [10.37, 3.065, 23.668], [8.619, 9.461, 23.246], [6.867, 3.066, 23.67], [1.621, 2.738, 21.857], [1.621, 4.211, 23.246], [8.612, 0.16, 19.466], [3.371, 3.066, 23.67], [6.866, 1.382, 20.0], [5.11, 5.269, 19.572], [6.868, 1.628, 22.145], [10.384, 6.491, 20.153], [10.445, 1.262, 19.938], [8.622, 4.211, 23.245], [5.127, 10.487, 19.584], [3.406, 1.404, 19.898], [6.862, 2.825, 18.448], [10.37, 1.625, 22.144], [5.12, 5.462, 21.66], [3.305, 4.16, 19.74], [6.888, 6.679, 19.983], [4.027, 10.188, 14.976], [3.998, 3.774, 14.557], [7.332, 0.602, 12.24], [6.95, 2.51, 16.26], [7.313, 7.438, 16.225], [6.924, 9.381, 19.841], [9.81, 3.003, 16.158], [9.811, 1.209, 12.15], [10.186, 8.618, 16.607], [5.287, 1.023, 16.091], [1.716, 4.066, 17.776], [8.894, 7.214, 18.349], [3.274, 7.512, 16.205], [1.712, 9.31, 15.315], [8.183, 4.492, 14.945], [1.836, 4.748, 10.416], [6.955, 5.453, 16.206], [5.628, 4.54, 11.382], [1.246, 7.052, 18.167], [4.319, 8.26, 11.207], [0.128, 4.908, 14.42]]}, "structure_after_r2SCAN": {"cell_angstrom": [10.5, 10.5, 29.0], "elements": "O O O O O Si Si O Si Si Si Si O O O O O O Si O O O Si O Si Si O Si Si O O O O O O Si O O O O Si O O O O Si Si Si O O O Si Si Si O O O O O O O Si O O O Si O O Si Si O O Hf O O O Hf Hf O O O O Hf O O Hf O O Hf O Hf O O O Hf O O O O O Hf Hf O O O O O O O Hf O O O O O O O Hf Hf Hf Hf O O O O O Hf O O Hf Hf O O Hf Hf O O Hf Hf O Hf Hf O O O O Sc O O O O O O O Sc O O O Ce O Ce Sc Ce O Sc Ce", "tags": "0001110111010010110000111011001110100011000101001010110000100111100011111221121121211121112222111222211222222112111211222111222222121121121112211111111111111111111111", "positions_angstrom": [[0.65, 7.372, 8.78], [7.923, 1.244, 9.008], [8.606, 9.774, 5.995], [3.67, 3.424, 10.75], [4.929, 1.718, 12.274], [7.591, 7.016, 10.179], [7.054, 9.508, 6.438], [6.149, 7.6, 10.642], [7.896, 2.852, 9.344], [5.493, 9.436, 14.174], [3.577, 5.791, 7.37], [10.74, 8.142, 17.999], [9.646, 9.429, 8.303], [1.666, 3.479, 5.443], [8.946, 7.919, 10.308], [0.365, 2.667, 7.542], [1.049, 2.958, 10.464], [10.339, 4.009, 12.45], [6.63, 6.561, 7.173], [2.725, 1.775, 7.065], [2.504, 6.864, 6.771], [7.392, 6.573, 8.618], [3.398, 2.214, 11.851], [2.575, 0.875, 11.379], [8.889, 0.886, 13.077], [6.426, 0.661, 8.746], [5.727, 0.337, 10.183], [10.22, 2.798, 11.381], [10.016, 9.482, 6.735], [9.395, 3.806, 5.671], [9.02, 3.182, 10.406], [8.657, 2.155, 14.036], [5.523, 9.718, 12.514], [0.58, 0.2, 6.552], [7.722, 5.68, 11.087], [1.262, 1.297, 7.555], [8.175, 3.65, 7.984], [7.003, 2.709, 5.744], [6.461, 3.239, 9.963], [6.809, 10.002, 14.916], [0.353, 3.848, 6.395], [1.536, 0.612, 8.983], [5.041, 6.431, 7.462], [2.779, 3.034, 13.093], [3.737, 4.37, 6.625], [8.546, 3.169, 15.276], [5.783, 1.675, 6.054], [3.136, 2.977, 6.06], [4.979, 5.526, 15.481], [4.432, 2.27, 5.326], [3.243, 9.266, 9.964], [7.929, 3.869, 6.397], [2.622, 6.917, 12.672], [2.032, 10.28, 10.268], [6.676, 9.743, 8.011], [6.801, 7.912, 6.268], [5.627, 1.62, 7.688], [6.175, 0.134, 5.612], [2.89, 8.476, 12.832], [0.434, 5.36, 7.012], [0.163, 8.031, 6.318], [10.234, 8.542, 9.532], [0.683, 9.354, 10.572], [9.259, 10.04, 13.857], [3.066, 6.126, 14.07], [0.928, 6.899, 7.224], [2.892, 5.455, 8.802], [7.207, 5.324, 6.286], [5.989, 0.625, 11.759], [4.245, 6.869, 15.017], [3.66, 6.41, 11.482], [1.201, 6.292, 12.266], [0.379, 2.931, 17.778], [1.989, 0.426, 21.436], [10.734, 8.532, 23.446], [7.233, 4.332, 19.79], [7.181, 8.226, 18.118], [3.737, 1.843, 21.92], [5.267, 7.816, 14.146], [10.733, 9.496, 18.973], [7.238, 0.473, 23.391], [3.696, 6.845, 19.68], [10.735, 7.092, 21.923], [1.18, 0.882, 15.015], [-0.857, 7.267, 14.4], [8.967, 5.666, 19.339], [5.485, 8.206, 21.633], [2.016, 1.778, 17.78], [2.056, 0.304, 19.23], [9.035, 1.987, 17.993], [5.486, 9.679, 23.021], [8.997, 5.678, 21.437], [3.736, 0.474, 23.392], [8.983, 8.204, 21.635], [3.73, 3.008, 17.983], [3.748, 9.561, 19.674], [5.559, 4.167, 17.77], [7.232, 8.532, 23.449], [5.486, 2.957, 21.629], [7.237, 5.722, 23.392], [5.486, 4.429, 23.02], [1.909, 5.578, 19.261], [5.561, 1.586, 17.867], [10.739, 5.723, 23.396], [3.736, 5.724, 23.394], [3.737, 8.534, 23.447], [8.997, 0.426, 21.437], [1.988, 5.676, 21.437], [10.738, 0.472, 23.394], [8.784, 8.959, 15.507], [8.205, 4.831, 17.569], [8.986, 2.955, 21.634], [5.478, 9.392, 17.749], [4.249, 2.63, 15.86], [2.552, 9.779, 17.499], [1.985, 8.204, 21.636], [5.576, 6.839, 17.832], [3.769, 8.218, 18.096], [3.734, 7.094, 21.922], [7.234, 7.093, 21.923], [1.986, 9.679, 23.022], [8.396, 9.842, 17.319], [5.43, 4.329, 13.075], [10.59, 4.356, 19.144], [5.491, 0.43, 21.436], [10.738, 3.282, 23.444], [8.986, 9.678, 23.022], [7.234, 3.283, 23.445], [1.989, 2.955, 21.632], [1.988, 4.428, 23.021], [8.987, 0.332, 19.207], [3.738, 3.282, 23.446], [7.241, 1.583, 19.785], [5.472, 5.474, 19.366], [7.235, 1.845, 21.921], [10.743, 6.747, 19.902], [10.802, 1.486, 19.709], [8.989, 4.428, 23.021], [5.487, 10.685, 19.382], [3.748, 1.626, 19.672], [7.224, 3.008, 18.278], [10.737, 1.841, 21.92], [5.487, 5.679, 21.435], [3.698, 4.361, 19.504], [7.238, 6.891, 19.748], [4.363, 10.376, 14.842], [4.003, 3.938, 14.398], [7.509, 0.841, 12.165], [7.245, 2.626, 16.105], [7.474, 7.52, 16.119], [7.294, 9.608, 19.611], [10.036, 3.42, 15.925], [10.049, 1.334, 12.027], [10.647, 8.721, 16.421], [5.662, 1.176, 15.93], [2.092, 4.301, 17.557], [9.262, 7.373, 18.1], [3.493, 7.801, 16.052], [2.052, 9.822, 15.273], [8.142, 4.69, 14.753], [1.944, 4.806, 10.54], [6.882, 5.594, 16.252], [5.72, 4.819, 11.189], [1.67, 7.268, 18.017], [4.431, 8.411, 11.196], [-0.334, 5.472, 13.949]]}, "run_times": ["melt and quench of 2 cells with the learned potential PET-MAD, 64 runs (166 atoms): 2,159 to 4,455 s each on 4 vCPUs (AMD EPYC, Intel Xeon).", "r²SCAN relaxation, 127 runs (166 atoms): 387 to 5,953 s each on 16 vCPUs (AMD EPYC, Intel Xeon).", "HSE06 single point, 4 runs (166 atoms): 468 to 1,099 s each on 16 vCPUs (AMD EPYC, Intel Xeon)."]}